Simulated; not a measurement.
{"formula": "Ag2TeCl6", "space_group": "R-3", "property": "lattice thermal conductivity", "of": {"temperature_K": 600}, "method": {"name": "the phonons' Boltzmann equation with three-phonon, four-phonon and isotope scattering, and wave-like tunnelling between branches, on forces from r²SCAN+rVV10", "program": "The DFT code, phono3py 4.13 and FourPhonon 1.3, with our own scripts for the force constants", "known_error": "In our tests near 300 K, some in PBEsol, crystals that were too anharmonic for this method or had imaginary modes came out at 0.3 to 4 times the measured value."}, "notes": ["The crystal is taken as perfectly ordered, and any mixing of its elements on one kind of site, as in a solid solution, would usually lower the conductivity, and greatly if their masses differ widely.", "Wavevectors q are in the reciprocal axes of the conventional cell.", "The values leave out spin–orbit coupling.", "The remaining notes are on the crystal's structure and ground state.", "r²SCAN+rVV10 puts Cu's and Ag's filled d levels too high, so such a compound's gap is typically 1 to 2 eV too narrow, and can close.", "With spin–orbit coupling a gap in r²SCAN+rVV10 is usually too narrow, so it needn't be nearer the real one than the gap without."], "caution": "Some of these results are doubtful; see the notes after them.", "values": {"conductivity_W_per_m_K": null}, "structure": {"cell": {"a": 6.751, "c": 17.064}, "sites": [["Ag", "6c", 0, 0, 0.3057], ["Te", "3a", 0, 0, 0], ["Cl", "18f", 0.0292, 0.3275, 0.0847]], "relaxed_in": "r²SCAN+rVV10", "starting_structure": "a calculated one, made by putting other elements into a structure from the Materials Project or the Crystallography Open Database and relaxing it with the learned potential PET-OMat"}, "ground_state": {"method": "r²SCAN+rVV10", "program": "dft", "energy_above_hull_meV_per_atom": 21, "magnetic_order": "none"}, "notes_on_the_results": {"notes": ["The conductivity isn't settled, since in displacements as large as thermal motion's at 600 K the cubic forces are 33.3% of the harmonic ones, and we trust force constants of the lattice at rest only up to 30%. The fitted force constants give no imaginary phonon.", "Its phonons' widths are on average 60.9% of their frequencies, counting none as over 100%, where we trust this perturbation theory only up to 8%. Without four-phonon scattering, whose calculated rates are unsure once they are so high, the mean width would be 30.3%. Much of the heat would pass by tunnelling between modes, which this method overestimates in a crystal of weakly bound layers, chains or molecules. The solution itself came to 0.32 W/(m K), as a mean over directions. That and the figures below may be far off, and count as no values. In our tests, crystals that were too anharmonic mostly came out at 0.4 to 0.9 times their measured conductivities, but CuI at 4 times. The force constants were fitted to the forces in 158 randomly displaced supercells, with Born charges found by perturbation theory with r²SCAN.", "By direction, the solution came to 0.34 W/(m K) in the plane of a and b, and 0.27 along c. The lowest isn't settled, since much of it is tunnelling between modes, which this method overestimates across weakly bound layers or chains.", "The heat capacity is 1.64 MJ/(m³ K). In displacements as large as classical thermal motion's, the cubic forces are 33% of the harmonic ones. The strongest bonds set that figure, which says little of a loosely held atom. Over all the modes, most of which carry little heat, the phonons' widths are on average 60.9% of their frequencies, and would be 30.3% without four-phonon scattering. Four-phonon collisions make 50% of the scattering of those that carry the heat.", "Half of the heat is carried by phonons below 30 cm⁻¹, and nine tenths below 244, in a spectrum that reaches 279 and whose widest gap runs from 177 to 210. Half is carried by free paths of over 0.42 nm, in modes that hold 2.1% of the heat capacity. Half is carried by phonons that are faster than 1.2 km/s, and half by those that live longer than 0.33 ps. These medians follow whichever modes still carry the heat, so more scattering can raise them.", "By frequency, in steps of 50 cm⁻¹ from zero, the shares of the heat are 63, 7, 1, 2, 18 and 9%. By branch, counted from the lowest at each wavevector, the first 6 carry 22, 17, 12, 8, 3 and 1%, and the other 21 together 36%.", "These are the 8 modes with the largest shares of the heat on this mesh of 1,089 wavevectors, each with its number of equivalent wavevectors, its frequency, speed and lifetime, and their joint share: branch 2 at q = (1/11, 0, 0), ×6, 9 cm⁻¹, 1.6 km/s, 5.8 ps, 5.0%; branch 1 at q = (1/11, 0, 0), ×6, 6 cm⁻¹, 1.1 km/s, 12 ps, 4.8%; branch 1 at q = (0, 1/11, 1/3), ×6, 11 cm⁻¹, 1.5 km/s, 4.6 ps, 3.6%; branch 1 at q = (1/11, 0, 1/3), ×6, 11 cm⁻¹, 1.5 km/s, 4.4 ps, 3.5%; branch 2 at q = (1/11, 0, 1/3), ×6, 12 cm⁻¹, 1.4 km/s, 3.3 ps, 2.2%; branch 1 at q = (0, 0, 1/3), ×2, 9 cm⁻¹, 1.3 km/s, 6.8 ps, 1.9%; branch 2 at q = (0, 0, 1/3), ×2, 9 cm⁻¹, 1.3 km/s, 6.8 ps, 1.9%; branch 3 at q = (1/11, 0, 0), ×6, 15 cm⁻¹, 2.4 km/s, 0.92 ps, 1.8%. The modes nearest Γ also stand for the longer waves that the mesh misses, so their shares, and those of the lowest frequencies, depend on the mesh. The four-phonon rates are sampled at random, so the lifetime and share of a mode that is scattered mostly that way can be far off.", "It would be 20% higher without four-phonon scattering, the same with one isotope of each element, and the same by relaxation times. Tunnelling between modes gives 85% of it, or 0.27 W/(m K), which is left out of the shares of the heat above. In grains of 100 nm, whose walls scatter every phonon, it is 0.32 W/(m K), or 100% as much. That includes 0.27 W/(m K) of tunnelling, which was calculated again with the walls' scattering added to the modes' widths. Of the heat in those grains, tunnelling aside, half is carried below 32 cm⁻¹ and nine tenths below 244, and the lowest three branches carry 50%. Tunnelling isn't calculated again for the mean values without four-phonon scattering and with one isotope of each element, but is held at 0.27 W/(m K).", "By the fitted force constants, the lowest optical mode at Γ is 23 cm⁻¹, moving the atoms mostly along c, with 94% of its kinetic energy on Ag; and the lowest mode of the waves that double the cell, at q = (0, 0, 3/2), is 20 cm⁻¹, moving the atoms mostly along c, with 93% of its kinetic energy on Ag. Under 40 cm⁻¹ the fit can be off by tens of cm⁻¹, and can hide a weak instability. A mode can be low because its atoms are heavy, so these shares needn't show which atom is held most loosely.", "At 600 K its phonons are strongly damped. Heat then also shifts their frequencies, which is left out, and can change the value by a third or more.", "A separate calculation of its harmonic spectrum, by frozen waves, found no imaginary mode at its own wavevectors.", "The remaining notes are on the crystal's structure and ground state.", "The crystal's relaxation moved far from the starting structure."]}, "run_times": {"this_property": ["Drawing of randomly displaced supercells: 1 s on 4 vCPUs (Intel Xeon).", "r²SCAN+rVV10 single point, 112 runs: from 11 s (27 atoms, 4 k-points) to 51 s (36 atoms, 4 k-points) on 4 vCPUs (Intel Xeon), summing to 37 min.", "r²SCAN+rVV10 single point, 50 runs (45 atoms): from 6 s to 28 s (both of those: 4 k-points) on 16 vCPUs (Intel Xeon), summing to 9.6 min.", "r²SCAN DFPT permittivity and Born charges with their ground state (9 atoms, 4×4×4 k-mesh, further k-points of its own for the field's response): 25 s on 16 vCPUs (Intel Xeon).", "phono3py and FourPhonon, phonon Boltzmann transport with three-phonon scattering and randomly sampled four-phonon processes, after a fit of force constants to given forces (9 atoms, 1,089 three-phonon q-points): 3.3 min on 16 vCPUs (AMD EPYC).", "Together these used 6.0 vCPU-hours."]}}